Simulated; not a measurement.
{"formula": "Ti2NiN", "space_group": "Cmcm", "property": "plasma frequency and Fermi velocity", "method": {"name": "r²SCAN", "program": "The DFT code and BoltzTraP2 26.3.1", "known_error": "In our tests on 28 metals, its plasma frequencies missed the measured ones by 13% in the median and were mostly too high, most of all in the magnets Fe and FeSn, at 1.7 and 2.6 times the measured."}, "notes": ["BoltzTraP2 interpolated the bands from 987 irreducible k-points. The sums over the Fermi surface are at 300 K, without spin–orbit coupling. The plasma frequency is Drude's, unscreened. All electrons are taken to have one mean free path λ, which isn't calculated. Correlations that make electrons heavier are left out."], "structure": {"cell": {"a": 2.939, "b": 15.175, "c": 4.156}, "sites": [["Ti", "4c", 0, 0.0962, 0.25], ["Ti", "4c", 0, 0.2915, 0.25], ["Ni", "4c", 0, 0.458, 0.25], ["N", "4c", 0, 0.6969, 0.25]], "relaxed_in": "r²SCAN", "starting_structure": "a calculated one from the Alexandria database"}, "values": {"plasma_frequency_eV": 3.54, "rms_fermi_velocity_1e5_m_per_s": 2.6, "resistivity_times_mean_free_path_1e-16_ohm_m2": 11.1, "lowest_plasma_frequency_eV": 3.21, "highest_plasma_frequency_eV": 3.81, "resistivity_times_mean_free_path_along_best_axis_1e-16_ohm_m2": 10.4, "resistivity_times_mean_free_path_along_worst_axis_1e-16_ohm_m2": 12.5}, "ground_state": {"method": "r²SCAN", "program": "dft", "energy_above_hull_meV_per_atom": 81, "magnetic_order": "none"}, "notes_on_the_results": {"notes": ["The plasma frequency is 3.81 eV along a, 3.59 along c and 3.21 along b, with a root mean square of 3.54. On their own k-mesh, these sums have 0.82 states per eV and atom at the Fermi level.", "The resistivity times λ is 10.4 × 10⁻¹⁶ Ω m² along a, 10.7 along c and 12.5 along b, with a harmonic mean of 11.1."]}, "run_times": {"this_property": ["r²SCAN single point with band energies (8 atoms, 480 k-points, bands at 170 k-points): 22 s on 4 vCPUs (AMD EPYC).", "r²SCAN single point with band energies, 4 runs (8 atoms, 480 k-points): from 9 s (bands at 390 k-points) to 20 s (bands at 987 k-points) on 16 vCPUs (AMD EPYC), summing to 56 s.", "BoltzTraP2, band interpolation and Boltzmann transport, 3 runs (8 atoms, 6 bands): from 3 s (390 irreducible k-points) to 9 s (987 irreducible k-points) on 4 vCPUs (AMD EPYC), summing to 17 s.", "Together these used 18 vCPU-minutes."]}}